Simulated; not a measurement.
{"what": "Modifying a surface, as before an etch: added H, on bare β-Si₃N₄(10-10)", "coverage": "6 H atoms in the cell, which is 4.5 per nm², or 1 for each (1×1) cell of the unreconstructed face", "series": "The coverage changes, through 2, 4, 6, 8, 12 and 18 in the cell.", "method": "Plane-wave PAW DFT in our DFT code, with a smooth cutoff centred on 570 eV, a Γ-centred 2×2 mesh, a dipole correction, and Gaussian smearing of 0.02 eV, extrapolated to zero. Slabs and gases were relaxed in r²SCAN+rVV10. RPBE, rev-vdW-DF2 and HSE06 are single points on the r²SCAN+rVV10 structures and lattice, and of those only rev-vdW-DF2 has dispersion. The cell keeps the untreated lattice, so a modified layer can be strained. Energies have no zero-point, thermal or spin–orbit terms, and none is a barrier. Each slab's energy had a search for lower electronic states, spin-polarised ones included (a lighter one in HSE06). Each gas is the lowest of a few shapes, in each functional's own lowest spin, which needn't be the measured ground state.", "starting_surface": "H₁₂N₄₈Si₃₆, over 132.4 Å². The slab was cut from the bulk crystal, with six planes of Si. Its lowest layers are held at the bulk's places, and their cut bonds are capped with H. Its top was annealed with the learned potential PET-MAD-S 1.6, and r²SCAN+rVV10 then chose among several forms. This is the cleaved face, on which half of the threefold Si atoms have sunk towards a fourth N. It has states in the gap.", "search": "Basin hopping with short anneals, on the learned potentials PET-MAD-XS and PET-MAD-S (1.6), which have no spin, tried 8,266 structures, with the added atoms on the surface, in its bonds and beneath it. From the lowest, 200 more were tried on another learned potential. The lowest structures at a neighbouring coverage (after a further search) were also tried here, first on a learned potential. The surface's own atoms could move, but none was added or lost. A structure didn't count if a molecule had come off (but for a hydride that hydrogen bonds hold), if two like added atoms had bonded, if one lay among the held atoms, or if it stood over 6 Å above the starting top. DFT calculated 20 of them and relaxed 13, with PET-MAD-S choosing the optimiser's steps. The lowest in this cell needn't be the real surface's form, nor one that it can reach.", "known_errors": "This surface's values haven't been checked against measurements. On elemental metals, r²SCAN+rVV10 overbound 14 measured adatoms by a mean 12% of their bonds (0.41 eV), and RPBE erred by 5%. Against nine measured enthalpies of reactions among main-group gases, the bare electronic energies were off by a mean 2% (0.16 eV) in r²SCAN+rVV10, 8% in RPBE, 5% in rev-vdW-DF2 and 2% in HSE06. Against four of tungsten's fluorides, which also lack spin–orbit coupling, r²SCAN+rVV10 overbound by a mean 7% (0.9 eV). Removal energies haven't been checked against measurements, and aren't etch rates. They can jump by several eV between coverages, with how well the hole heals. Of about 1,600 whose remaining atoms another calculation also reached, a fifth were over 10% lower with the rest in its lowest known form. RPBE's removal energies can be far below the others'. In one test each on Si, TiN and HfO₂, relaxing the slabs in RPBE at its own volume raised them by 1, 5 and 19% (up to 0.65 eV), which closed under a fifth of that difference. A second search, twice as hard and from another seed, ended over 0.05 eV a cell above or below the first in 3 of 78 plain overlayers, and in 33 of 76 rebuilt layers. Those 33 differed by a median 3% of the mean reaction energy (0.04 eV), and four by over 10%. On the same structures and one k-point, VASP differed from our DFT code by a mean 0.7% in both 173 reaction energies (0.01 eV) and 100 removal energies (0.03 eV). Lower structures can still have been missed. A rebuilt layer's shift of levels depends on the structure that its search ended in, which all the methods share. In 76 such layers a second search moved it by a mean 22% (0.24 eV) in r²SCAN+rVV10, and by up to 2 eV, with a change of sign. It moved 78 plain overlayers' shifts by a mean 4%, and seven of those by 0.05 to 0.5 eV.", "lowest_structure_in_r²SCAN+rVV10": "Back bonds broken in the cell: 3. Added atoms that lie beneath a neighbour, other than H on N, O or a halogen: 0.", "reaction_energies_eV (negative is downhill)": [{"reaction": "1/2 H₂(g) → H(surface)", "mean_from_the_starting_surface": {"r²SCAN+rVV10": -1.69, "RPBE": -1.5, "rev-vdW-DF2": -1.58, "HSE06": -1.72}, "methods_on_its_sign": "they agree", "mean_from_4_to_6_in_the_cell": {"r²SCAN+rVV10": -1.72, "RPBE": -1.55, "rev-vdW-DF2": -1.62, "HSE06": -1.76}}, {"reaction": "H(g) → H(surface)", "mean_from_the_starting_surface": {"r²SCAN+rVV10": -4.03, "RPBE": -3.79, "rev-vdW-DF2": -4.01, "HSE06": -3.99}, "methods_on_its_sign": "they agree"}], "taking_off_an_atom": {"about": "The energy to take one atom of the surface into the gas, alone or with ligands from within 5 Å. PET-MAD-S ranked up to 12 unlike atoms that have enough within that reach, mostly with only their own and the nearest others, and DFT relaxed what the easiest of those left behind. That had no further search, so each value is an upper bound on its reaction's energy in this cell. A lone atom was taken from a modified site. Bonds and moves are net changes, since a like atom can drop into the hole. Only these products were tried.", "from_this_surface": [{"leaves_as": "NH₃(g)", "its_unpaired_electrons_in_r²SCAN+rVV10": 0, "energy_eV": {"r²SCAN+rVV10": 5.41, "RPBE": 4.09, "rev-vdW-DF2": 4.85, "HSE06": 5.18}, "methods_on_the_sign": "they agree", "bonds_cut": {"Si–N": 2, "N–H": 2, "Si–H": 1}, "its_ligands": "It had none of its 3 ligands, and took 3 from other atoms.", "atoms_tried": 5, "largest_move_of_the_rest_Å": 0.64}]}, "the_modified_layer": {"about": "All in r²SCAN+rVV10, as means over each group. For the surface's own atoms, two numbers are the values before and after the modification. Bonds are judged by distance. A back bond joins two of the starting surface's atoms, other than H and terminal groups, and counts as broken once it's 25% longer or another atom has gone into it. ICOHP (more negative for a stronger covalent bond, and not a bond energy) and the bond order ICOBI come from our DFT code's own, still provisional projection, and compare only between bonds of the same elements. Bader's charges are left out where their basins are in doubt. Löwdin's depend on the projection, and show only trends.", "added_atoms": [{"atoms": "3 H, bonded to 1 Si", "height_over_those_Å": 1.47, "Bader_charge_e": -0.71, "Löwdin_charge_e": -0.12, "H–Si": {"length_Å": 1.475, "ICOHP_eV": -6.32, "ICOBI": 0.85}}, {"atoms": "3 H, bonded to 1 N", "height_over_those_Å": 0.71, "Bader_charge_e": 0.44, "Löwdin_charge_e": 0.35, "H–N": {"length_Å": 1.018, "ICOHP_eV": -8.6, "ICOBI": 0.81}}], "lowest_and_highest_added_atom_over_the_starting_top_Å": [0.67, 1.92], "mean_distance_to_the_nearest_like_added_atom_Å": {"H": 4.28}, "the_surface's_atoms": [{"atoms": "3 N, bonded to 1 H of the added atoms", "rise_Å": -0.04, "Bader_charge_e": [-2.28, -2.04], "change_of_Löwdin_charge_e": 0.05, "back_bonds_an_atom": {"before": 2.0, "kept": 2.0}, "kept_back_bonds": {"to": "Si", "length_Å": [1.614, 1.695], "ICOHP_eV": [-10.63, -8.6], "ICOBI": [1.145, 0.838]}}, {"atoms": "3 Si, bonded to 1 H of the added atoms", "rise_Å": 0.52, "Bader_charge_e": [3.12, 3.13], "change_of_Löwdin_charge_e": -0.19, "back_bonds_an_atom": {"before": 3.0, "kept": 3.0}, "kept_back_bonds": {"to": "N", "length_Å": [1.644, 1.73], "ICOHP_eV": [-9.75, -7.84], "ICOBI": [1.032, 0.796]}}], "broken_back_bonds_in_the_cell": 3}, "levels_eV": {"about": "The edges are the highest filled and lowest empty levels on the mesh, from the vacuum over the top face. The whole slab's are often states of its untreated back, so the upper half's take only levels with a third or more of their weight above about the starting slab's middle, and can jump by 1 eV or more as a level crosses that share. They are a thin slab's, which may be surface states, and aren't the bulk's ionisation energy or electron affinity.", "edges": {"r²SCAN+rVV10": {"before": {"whole_slab": [-5.14, -3.24], "upper_half": [-5.14, -3.24]}, "after": {"whole_slab": [-5.22, -2.2], "upper_half": [-5.22, -2.2]}}, "HSE06": {"before": {"whole_slab": [-5.7, -2.94], "upper_half": [-5.7, -2.94]}, "after": {"whole_slab": [-5.8, -1.88], "upper_half": [-5.8, -1.88]}}}, "rise_of_the_vacuum_level_over_the_held_atoms'_potential": {"r²SCAN+rVV10": -0.9, "RPBE": -0.84, "rev-vdW-DF2": -0.88, "HSE06": -0.94}}, "other_structures": {"others_that_r²SCAN+rVV10_relaxed_to_within_0.01_to_0.2_eV_a_cell": 1}, "structure": {"about": "Relaxed in r²SCAN+rVV10, in Cartesian Å, and without its 36 deepest atoms.", "cell": [[11.558, 0.0, 0.0], [-1.572, 11.451, 0.0], [0.0, 0.0, 26.0]], "added": ["H 10.03 1.51 10.30", "H 1.27 9.15 10.30", "H 5.65 5.33 10.30", "H 2.46 2.77 9.05", "H 5.27 10.40 9.05", "H 9.65 6.58 9.05"], "others": ["Si 10.04 1.55 8.83", "Si 1.29 9.19 8.83", "Si 5.67 5.37 8.83", "N -0.25 5.25 8.38", "N 6.93 9.06 8.38", "N 4.13 1.43 8.38", "N 4.79 10.95 8.34", "N 9.17 7.13 8.34", "N 1.98 3.32 8.34", "N 2.93 8.88 8.30", "N 7.30 5.06 8.30", "N 0.12 1.24 8.30", "N 9.51 3.11 8.28", "N 0.76 10.74 8.28", "N 5.14 6.92 8.28", "N 9.01 0.38 8.15", "N 0.25 8.01 8.15", "N 4.63 4.19 8.15", "Si 3.54 7.34 8.13", "Si 7.92 3.52 8.13", "Si -0.84 11.16 8.13", "N 6.82 2.29 8.08", "N 9.62 9.93 8.08", "N 2.44 6.11 8.08", "Si 7.90 10.19 7.71", "Si 0.71 6.38 7.71", "Si 5.09 2.56 7.71", "Si 7.38 0.68 7.67", "Si 10.18 8.32 7.67", "Si 3.00 4.50 7.67", "Si 6.14 8.08 7.36", "Si 10.52 4.26 7.36", "Si 3.34 0.44 7.36", "Si 3.88 9.97 7.29", "Si 8.25 6.15 7.29", "Si 1.07 2.34 7.29", "N 4.86 8.85 6.38", "N 9.24 5.03 6.38", "N 2.06 1.21 6.38", "N 2.77 10.87 6.35", "N 7.14 7.05 6.35", "N -0.04 3.23 6.35", "N 7.25 0.59 5.94", "N 10.06 8.23 5.94", "N 2.88 4.41 5.94", "N 7.88 10.15 5.94", "N 0.70 6.34 5.94", "N 5.08 2.52 5.94", "Si 6.14 1.52 5.00", "Si 6.75 11.06 5.00", "Si 3.95 3.42 5.00", "Si 8.94 9.15 5.00", "Si -0.43 7.24 5.00", "Si 1.76 5.33 5.00", "Si 2.61 10.73 4.63", "Si 4.80 8.82 4.63", "Si 2.00 1.19 4.63", "Si 6.99 6.91 4.63", "Si 9.18 5.00 4.63", "Si -0.19 3.10 4.63"]}, "second_search": {"method": "A random sample of series was searched again, twice as hard and from another seed, with the same DFT. The rest of this record is the first search's.", "lowest_structure_in_r²SCAN+rVV10": "Back bonds broken in the cell: 3. Added atoms that lie beneath a neighbour, other than H on N, O or a halogen: 0.", "mean_energy_of 1/2 H₂(g) → H(surface), eV": {"r²SCAN+rVV10": -1.69, "RPBE": -1.5, "rev-vdW-DF2": -1.58}, "rise_of_the_vacuum_level_eV": {"r²SCAN+rVV10": -0.9, "RPBE": -0.84, "rev-vdW-DF2": -0.88}}, "run_times": ["r²SCAN+rVV10 relaxation of the starting surface in our DFT code, with other functionals' single points (96 atoms): 328 s on 16 vCPUs (AMD EPYC).", "r²SCAN+rVV10 relaxations of a gas in our DFT code, with other functionals' single points, 3 runs (1 to 4 atoms): 29 to 164 s each on 8 vCPUs (AMD EPYC).", "relaxations with the treatment undone, on the learned potential PET-MAD-S (1.6): 56 s on 16 vCPUs (AMD EPYC).", "HSE06 single points in our DFT code, from r²SCAN+rVV10's states (96 atoms): 635 s on 32 vCPUs (Intel Xeon).", "basin hopping on the learned potentials PET-MAD-XS and PET-MAD-S (1.6), 5 runs (102 atoms): 1,239 to 3,046 s each on 16 vCPUs (AMD EPYC, Intel Xeon).", "random changes to structures, with no calculation, 2 runs: 7 to 10 s each on 4 vCPUs (AMD EPYC, Intel Xeon).", "relaxations with a learned potential, and not DFT, 3 runs (102 atoms): 3 to 26 s each on one shared H100.", "r²SCAN+rVV10 relaxations of a coverage's candidates in our DFT code, with other functionals' single points, 2 runs (102 atoms): 1,704 to 4,625 s each on 16 vCPUs (AMD EPYC, Intel Xeon).", "r²SCAN+rVV10 relaxations of the surfaces that products leave behind, in our DFT code, with other functionals' single points (98 atoms): 1,245 s on 16 vCPUs (Intel Xeon).", "HSE06 single points in our DFT code, from r²SCAN+rVV10's states (102 atoms): 39 s on one H100."]}